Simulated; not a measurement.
{"formula": "TiOSCl6", "space_group": "P-1", "property": "Bader charges", "method": {"name": "r²SCAN+U+rVV10 (U = 1.4 eV on Ti), with Bader's analysis of the density", "program": "our DFT code", "known_error": "In our tests on over 100 crystals, our DFT code's and VASP's mean charges of an element differed by 0.01 e in the median, and by about 0.3 e at most, in perchlorates, where our DFT code's match a calculation with all the electrons."}, "notes": ["Sites are numbered by element in the order of the structure's list, and are given only where an element's atoms differ by 0.05 e or more.", "A Bader charge is not an oxidation state: in a salt it's usually smaller, and in an alloy it also counts how the atoms share the space.", "Our own script averages the atoms' charges, and gives any maximum of the density on a bond between two like atoms of a non-metal or metalloid to those atoms.", "The remaining notes are on the crystal's structure and ground state.", "In our tests on five chlorides and bromides, the gap in r²SCAN with a U was up to 1.5 eV too narrow."], "values": {"mean_charges_e": {"Ti": 2.14, "O": -1.3, "S": 1.72, "Cl": -0.43}, "charges_of_unlike_sites_e": {"Cl1": -0.54, "Cl2": -0.2, "Cl3": -0.49, "Cl4": -0.6, "Cl5": -0.52, "Cl6": -0.21}, "mean_basin_volumes_Å3": {"Ti": 8.2, "O": 15.1, "S": 14.9, "Cl": 29.7}}, "structure": {"cell": {"a": 6.138, "b": 7.607, "c": 10.724, "alpha": 107.25, "beta": 91.94, "gamma": 112.27}, "sites": [["Ti", "2i", 0.0733, 0.2366, 0.1461], ["O", "2i", 0.3047, 0.1033, 0.2109], ["S", "2i", 0.3616, 0.0125, 0.3033], ["Cl", "2i", 0.0409, 0.7266, 0.6551], ["Cl", "2i", 0.0457, 0.8117, 0.329], ["Cl", "2i", 0.1794, 0.6757, 0.9426], ["Cl", "2i", 0.2084, 0.119, 0.9352], ["Cl", "2i", 0.4039, 0.5217, 0.198], ["Cl", "2i", 0.4536, 0.2275, 0.4902]], "relaxed_in": "r²SCAN+U+rVV10 (U = 1.4 eV on Ti)", "starting_structure": "a measured one from the Crystallography Open Database"}, "ground_state": {"method": "r²SCAN+U+rVV10", "program": "our DFT code", "energy_above_hull_meV_per_atom": 0, "magnetic_order": "none"}, "run_times": {"this_property": ["Our DFT code, r²SCAN+U+rVV10 single point with Bader charges (18 atoms, 90 k-points): 31 s on 16 vCPUs (Intel Xeon)."]}}